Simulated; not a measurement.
{"formula": "V2MoAl", "space_group": "Ama2", "property": "magnetic ground state among collinear orders", "method": {"name": "r²SCAN", "program": "dft", "known_error": "On metals of V to Ni other than oxides and halides in our tests, it told rightly whether a magnet has a net moment or is an antiferromagnet in 82 of 96, made strong magnets' net moments 14% too large on average, and gave moments to 13 of 22 that have no magnetic order. Its competing phases and elements may have used any of our builds. Put on one zero, their energies agreed within 0.13 meV per atom in nine of ten, but about one magnetic run in fifty ended in another state."}, "notes": ["The moments are spins alone, and a site's is that within a sphere whose radius is about 0.4 of its atom's shortest bond.", "A label such as V1 counts that element's sites, in the structure's order.", "Moments that are too large can reverse the polarisation's sign, as they do in iron.", "In our tests r²SCAN made most magnetic metals' net moments too large, a few by over half. A weak moment can be several times too large, and even a large one may not be real."], "caution": "Some of these results are doubtful; see the notes after them.", "structure": {"cell": {"a": 4.842, "b": 6.796, "c": 6.888}, "sites": [["V", "4a", 0, 0, 0], ["V", "4b", 0.25, 0.1311, 0.3826], ["Mo", "4b", 0.25, 0.3719, 0.129], ["Al", "4b", 0.25, 0.2543, 0.7535]], "relaxed_in": "r²SCAN", "starting_structure": "a calculated one from the Open Quantum Materials Database"}, "values": {"magnetic_order": "ferromagnetic", "kind_of_order_is_decided_in_this_method": false, "net_moment_μB_per_formula_unit": 0.96, "magnetisation_T": 0.2, "site_moments_μB": {"V1": 0.34, "V2": 0.46, "Mo": -0.09}, "spin_polarisation_at_fermi_level_percent": -44, "list_of_orders": [{"order": "parallel spins", "energy_meV_per_magnetic_atom": 0}, {"order": "spins opposed in all of the V1–V1 pairs at 2.42 Å and 2/3 at 4.84 Å (0.7 μB on only half of the V)", "energy_meV_per_magnetic_atom": 6.0}, {"order": "spins opposed in all of the V1–V1 pairs at 2.42 Å and none at 4.84 Å (0.5 μB on only half of the V)", "energy_meV_per_magnetic_atom": 10.9}]}, "ground_state": {"method": "r²SCAN", "program": "dft", "energy_above_hull_meV_per_atom": 45}, "notes_on_the_results": {"notes": ["By their coarse meshes of k-points, the list's energies can be several meV off.", "The polarisation is averaged over about 0.1 eV, and is negative since it favours the minority spin.", "The magnetic order is undecided, since the lowest states are too close to rank with confidence. One of them has opposed spins and no net moment, and the values are for another. DFT often gives a metal weak moments that the real one lacks, so this one's may not be real.", "This is the lowest state found from 11 collinear starts. The list's distances and energies, per V, are from rougher runs with fewer k-points, on the structure relaxed from parallel spins. With the two compared states relaxed and with the full k-points, the best other state lies 3.0 meV per V higher. The list leaves out further states, from +11.8 up."]}}